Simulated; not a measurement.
{"subject": "a clean grain boundary", "material": "TiO2 (rutile)", "boundary": "(311) twin boundary", "method": "Plane-wave PAW DFT in our DFT code, at 0 K, without vibrations or spin–orbit coupling. The cell is a periodic bicrystal of 138 atoms, with two equivalent boundaries about 15 Å apart. r²SCAN relaxed its atoms (to 0.01 eV/Å, from a shaken start in place of the program's test for saddles) and its third vector, with the other two held at r²SCAN's bulk lattice. The boundary's energy is the bicrystal's excess over the perfect crystal, on the same k-points in the plane. The work of separation is the energy to part one boundary into two faces in the same repeat, so it has no plastic work and no larger reconstruction. The faces are as the cut leaves them, and may keep part of the boundary. r²SCAN relaxed the faces on a coarser mesh, and their energy is on the bicrystal's. The values in HSE06 and PBEsol are single points on r²SCAN's structures, scaled evenly to each method's own bulk volume. The bicrystal's mesh has 10 k-points (6 in HSE06), a Gaussian smearing of 0.01 eV is extrapolated to none, and the smooth cutoff's middle is 540 eV in r²SCAN, 510 eV in HSE06 and 510 eV in PBEsol. The search for lower electronic states was on for these energies.", "search": "Potentials only proposed the structures. 586 trials, many with annealing, varied the grains' slide and the boundary's number of atoms, in one coincidence cell alone, at the crystal's own composition. Most ran on the learned potential NEP89, and the learned potential PET-MAD ranked the best. The first two searches, which were independent, ended on the same energy. r²SCAN relaxed 4 candidates, and this is the lowest that ended soundly, or the simplest within 0.003 J/m² plus 0.7% of it. The cut is the weakest that the potential found among 54 flat and wavy ones, with the two weakest compared in r²SCAN.", "lab_check": "Too few measurements could be compared to pass or fail our energies of oxides' boundaries. The mean error of r²SCAN was 0.83 J/m² for 2 loosely measured polycrystals, MgO and Al₂O₃ (45% of their size). Two or three ordered boundaries stood for each.", "our_tests": "These are of samples from all our crystals. Of 62 boundaries searched again, about three times as long and from other seeds, 4 fell by 3 to 5% in energy and no other by over 1%. In 30, grains 1.7 times as thick changed the energy by 1.3% on average (at most 6.5%), and the excess volume by 0.03 Å (10% of its mean). Relaxing 13 again, with no symmetry and the program's own tolerances and test for saddles, left 12 within 0.5%, while one grain of the other transformed. On six, VASP's r²SCAN was within 3% of our DFT code's in the work of separation, and in the energy within 4%, or 0.003 J/m² for a twin of 0.02.", "doubts": ["Its work of separation is an upper bound, as a larger repeat or a further search may find a weaker cut.", "Some of these results are doubtful; see the notes after them."], "geometry": {"relation": "The upper grain is the lower one turned by 180° about the boundary's normal.", "disorientation_deg": 63, "lower_grain's_directions": {"x": "[01-1]"}, "r²SCAN_lattice_constants_A": [4.596, 4.596, 2.953], "in_series": ["twins by 180° about the boundary's normal"]}, "boundary_energy_J_m2": {"r²SCAN": 0.45, "HSE06": 0.447, "PBEsol": 0.386}, "work_of_separation_J_m2": {"r²SCAN": 1.91, "HSE06": 1.53, "PBEsol": 1.72}, "agreement": "The methods agree on the sign of the boundary's energy, and span 14% of r²SCAN's value. The methods agree on the sign of the work of separation, and span 20% of r²SCAN's value.", "r²SCAN_plain_faces": {"about": "r²SCAN relaxed the perfect crystal's slab, 14 Å thick or more and in its smallest repeat, at the flat cut on this plane that the potential found weakest. Where the grains' planes differ, it's the mean of their two slabs. Those faces may be polar, and then lie far above the reconstructed ones that a real crystal would have. The work to those faces is the work of that cleaving less the boundary's energy.", "work_of_cleaving_the_perfect_crystal_J_m2": 2.23, "work_of_separation_to_those_faces_J_m2": 1.78}, "r²SCAN_form": {"about": "A bond joins unlike atoms within 2.48 Å, so any between like atoms go uncounted. An atom is disturbed if its nearest shells, of twelve or more atoms, lie, as a root mean square, over a tenth of the shortest bond from their places in either grain. A hole's radius is the distance from its middle to the nearest nucleus. Counts are for one boundary.", "excess_volume_A3_per_A2": 0.18, "repeat_in_coincidence_cells": 1, "repeat's_area_A2": 47.8, "the_boundary's_plane_is": "no mirror or glide plane", "disturbed_atoms_per_nm2": 52.3, "net_bonds_missing_per_nm2": 0.0, "bonds_cut_in_separation_per_nm2": 16.7, "shortest_distances_A": {"bicrystal": {"O–O": 2.47, "O–Ti": 1.79, "Ti–Ti": 2.84}, "bulk": {"O–O": 2.54, "O–Ti": 1.95, "Ti–Ti": 2.95}}, "roomiest_hole's_radius_A": {"bicrystal": 2.0, "bulk": 1.82}}, "r²SCAN_sites": {"about": "The 12 most disturbed of the boundary's unlike sites, and then the bulk's.", "columns": ["element", "height_over_the_boundary_A", "in_each_repeat", "bonds", "shortest_bond_A", "mean_bond_A", "voronoi_volume_A3", "bader_charge_e"], "rows": [["O", 0.09, 1, 2, 1.8, 1.8, 13.2, -1.06], ["O", -0.7, 1, 3, 1.86, 1.99, 12.0, -1.17], ["O", 1.27, 1, 3, 1.89, 2.01, 12.1, -1.18], ["Ti", -0.46, 1, 6, 1.86, 2.0, 8.2, 2.35], ["Ti", 1.01, 1, 6, 1.89, 1.99, 8.1, 2.35], ["O", -0.08, 1, 4, 1.97, 2.1, 11.4, -1.27], ["O", 0.77, 1, 3, 1.88, 1.96, 12.2, -1.17], ["O", 0.48, 1, 3, 1.89, 1.96, 12.5, -1.17], ["Ti", 0.56, 1, 6, 1.82, 2.0, 8.0, 2.31], ["Ti", -0.99, 1, 6, 1.8, 1.97, 7.7, 2.36], ["O", -1.38, 1, 3, 1.79, 2.04, 13.0, -1.09], ["O", -0.95, 1, 3, 1.89, 1.96, 12.4, -1.15], ["Ti", "bulk", null, 6, 1.95, 1.96, 7.6, 2.38], ["O", "bulk", null, 3, 1.95, 1.96, 11.8, -1.19]]}, "band_edges_eV": {"about": "The bicrystal's levels are of its sampled k-points alone, which can miss their extremes by tenths of an eV, and a level within about 0.05 eV of an edge can't be told from it. The grains' edges are the perfect crystal's, aligned by the potentials at the atoms in their middles, and where the grains differ, the edge nearer to midgap is taken, and their offset alone narrows the cell's gap. A level beyond its edge, or a gap wider than the crystal's, comes from that sampling or the thin grains, and means only that no level was found in the gap there.", "r²SCAN": {"gap": 2.4, "the_perfect_crystal's_gap": 2.22, "highest_filled_level_over_the_valence_edge": -0.13, "lowest_empty_level_over_the_conduction_edge": 0.09, "upper_grain's_edges_over_the_lower's": -0.05}, "HSE06": {"gap": 3.58, "the_perfect_crystal's_gap": 3.41, "highest_filled_level_over_the_valence_edge": -0.14, "lowest_empty_level_over_the_conduction_edge": 0.09, "upper_grain's_edges_over_the_lower's": -0.06}, "PBEsol": {"gap": 2.05, "the_perfect_crystal's_gap": 1.86, "highest_filled_level_over_the_valence_edge": -0.13, "lowest_empty_level_over_the_conduction_edge": 0.11, "upper_grain's_edges_over_the_lower's": -0.05}}, "r²SCAN_other_forms": [{"repeat_in_coincidence_cells": 1, "boundary_energy_J_m2": 0.519, "excess_volume_A3_per_A2": 0.2}, {"repeat_in_coincidence_cells": 1, "boundary_energy_J_m2": 0.587, "excess_volume_A3_per_A2": 0.22}], "r²SCAN_structure": {"about": "The relaxed bicrystal, in Cartesian Å. One boundary lies at z = 15.18, and the other at about 0.", "cell": [[5.463, 0.0, 0.0], [0.675, 8.757, 0.0], [-1.469, 2.113, 30.356]], "atoms": ["Ti 4.36 1.47 0.37", "O 0.60 0.76 0.60", "O 3.79 5.01 0.86", "Ti 3.93 6.90 0.89", "O 3.15 0.16 1.16", "O 1.31 4.72 1.29", "O 4.34 2.50 1.93", "Ti 2.76 3.57 1.95", "O 2.22 7.17 2.11", "Ti 1.61 0.24 2.30", "O 1.60 2.26 2.57", "O 4.97 6.83 2.58", "Ti 1.08 5.71 2.77", "O -0.01 0.47 3.40", "O 2.65 4.69 3.41", "Ti 0.02 2.38 3.72", "O 5.38 4.35 3.73", "O 3.41 8.95 3.91", "Ti 4.97 7.83 4.23", "O 1.07 6.76 4.63", "O 3.87 2.59 4.74", "Ti 3.93 4.55 4.96", "O 3.82 6.48 5.09", "O 1.14 2.31 5.24", "Ti 2.75 1.17 5.62", "O 4.97 8.86 5.93", "O 2.31 4.70 6.10", "Ti 2.17 6.63 6.13", "O 2.23 8.58 6.39", "O 5.05 4.43 6.52", "Ti 1.22 3.31 6.94", "O 2.71 2.21 7.23", "O 0.70 6.82 7.38", "Ti 0.67 8.76 7.54", "O -0.02 1.94 7.70", "O 3.43 6.55 7.85", "Ti 4.92 5.45 8.15", "O 1.09 4.32 8.57", "O 4.58 8.93 8.69", "Ti 3.97 2.13 8.95", "O 3.83 4.05 8.98", "O 1.84 8.65 9.16", "Ti 3.39 7.59 9.47", "O 5.00 6.45 9.85", "O 2.32 2.28 10.00", "Ti 2.21 4.20 10.13", "O 2.26 6.16 10.34", "O -0.39 1.99 10.46", "Ti 1.16 0.93 10.86", "O 3.40 8.56 11.18", "O 0.75 4.41 11.36", "Ti 0.65 6.38 11.37", "O 3.49 4.06 11.68", "O 0.68 8.29 11.68", "Ti -0.40 3.05 12.32", "O 1.17 1.93 12.50", "O 4.54 6.50 12.51", "Ti 4.53 8.51 12.78", "O 3.92 1.59 12.97", "Ti 3.38 5.19 13.14", "O 1.79 6.26 13.16", "O 4.83 4.03 13.80", "O 2.99 8.59 13.92", "Ti 2.21 1.85 14.19", "O 2.35 3.74 14.22", "O 0.08 8.00 14.48", "Ti 1.78 7.28 14.72", "O 3.51 5.92 15.10", "O 0.78 1.65 15.26", "O 3.53 2.05 15.65", "Ti 3.48 4.05 15.74", "O 0.83 6.15 15.95", "Ti 4.60 7.32 16.19", "O 2.86 8.01 16.45", "Ti -0.35 1.80 16.66", "O -0.37 3.74 16.69", "O 0.21 8.63 17.04", "O 2.33 4.08 17.14", "Ti 0.69 5.18 17.55", "O 4.56 6.21 17.77", "O 1.21 1.60 17.96", "Ti 1.93 8.46 18.12", "O 1.84 6.49 18.41", "O 3.90 1.94 18.45", "Ti 2.31 2.94 18.84", "O 0.77 4.09 19.18", "O 3.44 8.28 19.23", "Ti 3.40 6.31 19.50", "O 3.50 4.40 19.61", "O 0.71 8.55 19.75", "Ti 4.69 9.69 20.02", "O 2.37 2.01 20.46", "O -0.42 6.16 20.59", "Ti -0.39 4.22 20.74", "O -0.36 2.28 20.92", "O 2.31 6.45 21.07", "Ti 0.67 7.55 21.43", "O 4.63 8.64 21.76", "O 1.17 4.06 21.91", "Ti 1.21 2.12 22.10", "O 1.90 8.94 22.23", "O 3.90 4.33 22.36", "Ti 2.33 5.44 22.72", "O 0.77 6.54 23.08", "O 2.77 1.94 23.22", "Ti 3.45 8.75 23.34", "O 3.50 6.81 23.53", "O 0.04 2.23 23.68", "Ti 4.00 3.32 24.01", "O 2.35 4.42 24.37", "O -0.43 8.59 24.52", "Ti -0.41 6.65 24.70", "O -0.37 4.71 24.85", "O 2.30 8.86 24.98", "Ti 0.65 9.93 25.42", "O 3.95 2.32 25.70", "O 1.17 6.47 25.83", "Ti 1.27 4.56 25.94", "O 1.23 2.59 26.21", "O 3.90 6.78 26.26", "Ti 2.36 7.93 26.60", "O 0.76 8.93 26.99", "O 2.83 4.38 27.03", "Ti 2.74 2.41 27.32", "O 3.46 9.27 27.49", "O 0.11 4.66 27.67", "Ti 3.98 5.69 27.89", "O 2.34 6.79 28.30", "O -1.00 2.24 28.40", "O -0.43 7.13 28.75", "Ti -0.44 9.07 28.78", "O 1.81 2.86 28.99", "Ti 0.07 3.55 29.25", "O 3.84 4.72 29.49", "Ti 1.19 6.82 29.70", "O 1.14 8.82 29.79", "O 3.89 9.22 30.18", "O 1.15 4.95 30.34"]}, "notes_on_the_results": {"doubts": ["In our r²SCAN runs a stack of (101) twins, which is the α-PbO₂ structure, lies below rutile, so a boundary can gain by growing it."]}, "run_times": ["search for the boundary's low forms, on the learned potential NEP89 (in LAMMPS) and the learned potential PET-MAD, 2 runs: 576 to 594 s each on 16 vCPUs (AMD EPYC).", "r²SCAN relaxation of the bulk, in our DFT code (6 atoms): 9 s on 16 vCPUs (AMD EPYC).", "r²SCAN relaxation of one form of the boundary, with single points of it and of the perfect crystal, in our DFT code, 4 runs (138 atoms): 210 to 520 s each on 16 vCPUs (Intel Xeon).", "r²SCAN single points of the bicrystal and the perfect crystal, in our DFT code, 3 runs (138 atoms): 385 to 942 s each on 16 vCPUs (AMD EPYC, Intel Xeon).", "search for the weakest cut, on the learned potential PET-MAD (138 atoms): 292 s on 16 vCPUs (AMD EPYC).", "r²SCAN relaxation and single point of the cleaved cell, in our DFT code, 3 runs (66 to 138 atoms): 332 to 874 s each on 16 vCPUs (Intel Xeon).", "HSE06 relaxation of the bulk, in our DFT code (6 atoms): 50 s on 16 vCPUs (AMD EPYC).", "HSE06 single points of the bicrystal and the perfect crystal, in our DFT code (138 atoms): 101 s on one H100.", "HSE06 single point of the cleaved cell, in our DFT code (138 atoms): 66 s on one H100.", "PBEsol relaxation of the bulk, in our DFT code (6 atoms): 7 s on 16 vCPUs (AMD EPYC).", "PBEsol single points of the bicrystal and the perfect crystal, in our DFT code (138 atoms): 356 s on 16 vCPUs (Intel Xeon).", "PBEsol single point of the cleaved cell, in our DFT code (138 atoms): 507 s on 16 vCPUs (Intel Xeon).", "search for the perfect crystal's weakest flat cut, on the learned potential PET-MAD (66 atoms): 99 s on 8 vCPUs (AMD EPYC)."]}